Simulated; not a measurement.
{"formula": "Tl2CuCl3F", "space_group": "Cmmm", "property": "refractive index and optical absorption", "method": {"name": "r²SCAN by independent particles, moved to HSE06's gap, without excitons, local fields, phonons or spin–orbit coupling", "program": "dft", "known_error": "We have no test on magnets, and in our tests on 54 other crystals with direct gaps over 1.2 eV, it missed the refractive index measured below the gap by 3% on average."}, "notes": ["The onsets share the error of HSE06's gap. In our tests on 44 magnetic insulators of 3d metals, HSE06 missed the measured gap, mostly an edge of absorption, by 0.7 eV on average, and was usually too wide.", "The remaining notes are on the crystal's structure and ground state.", "r²SCAN binds monovalent Cu in halides too weakly against divalent Cu and the metal, by 0.3 to 0.5 eV for each Cu atom in our tests against measurement. So it makes the real CuCl, CuBr and CuI unstable, and halides with less Cu too stable.", "r²SCAN can choose the wrong magnetic order, or give one to a crystal that really has none."], "caution": "Some of these results are doubtful; see the notes after them.", "values": {"refractive_index_at_long_wavelengths": 2.04, "electronic_permittivity": 4.15, "refractive_index_at_589_nm": 2.12, "refractive_index_at_589_nm_by_polarisation": {"along a": 1.98, "along b": 2.19, "along c": 2.17}, "birefringence_at_long_wavelengths": 0.162, "birefringence_at_589_nm": 0.209, "abbe_number": null, "onset_of_direct_absorption_at_1_per_μm_eV": 2.71, "onset_above_band_gap_eV": 0.21, "onset_of_direct_absorption_at_10_per_μm_eV": 3.36, "direct_absorption_at_589_nm_per_μm": 0, "efficiency_of_an_ideal_solar_cell_0.5_μm_thick_by_direct_absorption_percent": 5.8}, "structure": {"cell": {"a": 5.46, "b": 15.225, "c": 3.88}, "sites": [["Tl", "4i", 0, 0.1544, 0], ["Cu", "2c", 0.5, 0, 0.5], ["Cl", "2d", 0, 0, 0.5], ["Cl", "4j", 0, 0.3482, 0.5], ["F", "2b", 0.5, 0, 0]], "relaxed_in": "r²SCAN", "starting_structure": "a calculated one from the Alexandria database"}, "ground_state": {"method": "r²SCAN", "program": "dft", "energy_above_hull_meV_per_atom": 7, "magnetic_order": "antiferromagnetic"}, "notes_on_the_results": {"notes": ["Every transition is moved up by 1.89 eV, which makes the least direct gap 2.70 eV, as in HSE06. The band gap in HSE06 is 2.50 eV, and without phonons nothing is absorbed between the two.", "The transition across r²SCAN's least direct gap is forbidden or nearly so: its Kane energy 2|p|²/m is under 0.01 eV. No transition at that point up to 3.0 eV higher has a mean Kane energy of 1 eV.", "Some polarisation reaches 1 per μm at 2.70 eV, and at 3.14 eV all of them do, a spread of 0.44 eV. By axis, it is first reached at 3.14 eV along a, 3.11 eV along b and 2.70 eV along c. In between, the strongest absorption falls back to 1.1 per μm, at 3.06 eV.", "Up to 10 eV, the mean ε₂, smoothed by 0.1 eV, has peaks of 2.2 at 4.0 eV, 1.9 at 5.8 eV and 7.3 at 7.3 eV.", "The mean index rises by 0.0827 from 656 to 486 nm, for an Abbe number of 13.5, which doesn't count, since the crystal absorbs at or near those wavelengths.", "Sunlight (AM1.5G) offers 6.2 mA/cm² above the band gap of 2.50 eV, of which a film 500 nm thick on a mirror, with no reflection at its front, absorbs 2.9 by direct transitions. With only the radiative loss of a perfect absorber with that gap, a film's efficiency would be 5.8%. That is as uncertain as the absorption near the edge.", "The shift exceeds the gap that it corrects, so the strength of the absorption near the edge is uncertain. Where that absorption is strong, the index is uncertain too, even at long wavelengths. In a magnet one shift for all transitions is crude, and those within an ion's own shell, which colour many such crystals, are missing. Local fields would lower the index and the absorption most for light polarised perpendicular to its layers. In our tests on four layered semiconductors, that index less the one within the layers was 0.2 to 0.6 too high, so a large birefringence may be half the real one, and a small one many times too small or of the wrong sign. If p, d or f levels of Tl form a band edge, spin–orbit coupling mixes them, which can brighten a weak or forbidden transition, though not one that parity forbids, and can shrink the spread between polarisations.", "The remaining notes are on the crystal's structure and ground state.", "The crystal's relaxation began in space group Immm with 7 atoms in the primitive cell, and didn't keep that symmetry.", "The pattern of the opposed spins is in doubt, since the order that was lowest in rougher runs seems to lack a change of structure by which the ground state gained.", "Without a U, the gap in r²SCAN of a compound with moments on an open d shell can be several times too narrow."]}, "run_times": {"this_property": ["HSE06 single point with band energies (14 atoms, 36 k-points, bands at 6 k-points, spin-polarised): 75 s on 16 vCPUs (Intel Xeon).", "r²SCAN single point with independent-particle optics, 2 runs (14 atoms, 135 k-points, spin-polarised): 32 s (1 k-point for the optics, 21 empty bands) and 16 min (61 empty bands, k·p interpolation between the k-points) on 16 vCPUs (Intel Xeon).", "Together these used 4.7 vCPU-hours."]}}